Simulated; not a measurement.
{"formula": "PbTaSe2", "space_group": "P-6m2", "property": "sound speeds, the Debye temperature, and rough estimates of the thermal conductivity", "method": {"name": "Christoffel's equation for sound, starting from the crystal as relaxed in r²SCAN+D4", "program": "dft", "run_in": "r²SCAN+D4", "by_quantity": ["Debye temperature, longitudinal speed of sound, transverse speed of sound: r²SCAN+D4, from the elastic constants"], "in_general": "The elastic constants, from strained cells in the ground state's own method, give the speeds and the Debye temperature. Cahill's model gives the conductivity of a glass, and Slack's formula a rough one for the crystal, with no scattering calculated and the anharmonicity guessed from Poisson's ratio. In our test on 51 measured crystals, with r²SCAN's elastic constants, Slack's was typically off by a factor of 2.6, either way. The ground state's own program gives the stresses. Our own scripts fit the elastic constants to them, and apply the published formulas."}, "values": {"longitudinal_sound_speed_of_a_polycrystal_in_km/s": 3.26, "shear_sound_speed_of_a_polycrystal_in_km/s": 1.59, "Debye_mean_of_the_sound_speeds_in_km/s": 1.57, "highest_sound_speed_in_any_direction_in_km/s": 4.15, "lowest_sound_speed_in_any_direction_in_km/s": 0.76, "acoustic_impedance_of_a_polycrystal_in_MRayl": 30.5, "Debye_temperature_from_the_elastic_constants_in_K": 162, "least_lattice_thermal_conductivity_at_300_K_by_Cahill's_model_in_W/(m_K)": 0.41, "lattice_thermal_conductivity_at_300_K_by_Slack's_formula_in_W/(m_K)": null}, "structure": {"cell": {"a": 3.454, "c": 9.379}, "sites": [["Pb", "1a", 0, 0, 0], ["Ta", "1d", "1/3", "2/3", 0.5], ["Se", "2g", 0, 0, 0.3242]], "relaxed_in": "r²SCAN+D4", "starting_structure": "a measured one from the Crystallography Open Database"}, "notes_on_the_results": {"notes": ["Sound, from the elastic constants by the DFT code's r²SCAN+D4: in a polycrystal 3.26 km/s lengthwise and 1.59 in shear, from a bulk modulus of 67.9 GPa, a shear modulus of 23.6 GPa and a density of 9.36 g/cm³. Its acoustic impedance is 30.5 MRayl.", "The three waves' speeds in km/s are 3.86, 2.27 and 0.76 along a; 4.15, 0.76 and 0.76 along c. Over all directions they range from 0.76 to 4.15.", "Debye temperature: 162 K, from a mean speed of 1.57 km/s, which is over the single crystal's directions and weights the slowest waves most.", "Cahill's model gives 0.41 W/(m K) at 300 K for the conductivity that its lattice would have as a glass, which is roughly the least that it could have.", "In r²SCAN+D4 it is a metal, whose electrons carry and scatter heat, so Slack's estimate is left out.", "A scan of these strained cells with the program dftd4 found no sharp step in D4."]}, "run_times": {"this_calculation": ["r²SCAN+D4 relaxation in a fixed cell for the elastic constants, 5 runs (4 atoms, 3,528 k-points): from 9 s (1 step) to 2.2 min (5 steps) on 16 vCPUs (AMD EPYC), summing to 4.6 min.", "dftd4, D4 dispersion coefficients under strain (4 atoms): 1 s on 4 vCPUs (Intel Xeon).", "Together these used 74 vCPU-minutes."]}}